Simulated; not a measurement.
{"formula": "MgMn2Se3", "space_group": "Immm", "property": "band gap", "method": {"name": "HSE06, without phonons or spin–orbit coupling", "program": "dft", "known_error": "In our tests on eight chalcogenides of divalent manganese, HSE06 missed the measured gap by 0.3 eV on average, and was about 1 eV too narrow in the one oxide."}, "notes": ["Whether the gap is direct is judged in the zone of the magnetic cell, which is twice as large as the crystal's primitive cell and folds its bands.", "The remaining notes are on the crystal's structure and ground state.", "A non-collinear magnetic order, of which none was calculated, may be lower.", "r²SCAN can choose the wrong magnetic order, or give one to a crystal that really has none."], "caution": "The crystal's structure or ground state is in some doubt; see the notes after the results.", "values": {"band_gap_eV": 2.37, "gap_type": "indirect", "least_direct_gap_eV": 2.47}, "structure": {"cell": {"a": 3.851, "b": 5.444, "c": 11.544}, "sites": [["Mg", "2a", 0, 0, 0], ["Mn", "4i", 0, 0, 0.3334], ["Se", "2d", 0.5, 0, 0.5], ["Se", "4j", 0.5, 0, 0.1676]], "relaxed_in": "r²SCAN", "starting_structure": "a calculated one from the Alexandria database"}, "ground_state": {"method": "r²SCAN", "program": "dft", "energy_above_hull_meV_per_atom": 36, "band_gap_eV": 1.69, "magnetic_order": "antiferromagnetic"}, "notes_on_the_results": {"notes": ["The remaining notes are on the crystal's structure and ground state.", "In its magnetic order, a distortion shifts atoms by up to 0.02 Å, which is averaged out in the structure that is given."]}, "run_times": {"this_property": ["HSE06 single point with band energies (12 atoms, 36 k-points, bands at 5 k-points, spin-polarised): 29 s on 16 vCPUs (AMD EPYC)."]}}